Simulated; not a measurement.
{"formula": "ZrNi2Zn", "space_group": "Fm-3m", "property": "plasma frequency and Fermi velocity", "method": {"name": "r²SCAN", "program": "The DFT code and BoltzTraP2 26.3.1", "known_error": "In our tests on 28 metals, its plasma frequencies missed the measured ones by 13% in the median and were mostly too high, most of all in the magnets Fe and FeSn, at 1.7 and 2.6 times the measured."}, "notes": ["BoltzTraP2 interpolated the bands from 120 irreducible k-points. The sums over the Fermi surface are at 300 K, without spin–orbit coupling. The plasma frequency is Drude's, unscreened. All electrons are taken to have one mean free path λ, which isn't calculated. Correlations that make electrons heavier are left out."], "caution": "The crystal's structure or ground state is in some doubt; see the notes after the results.", "values": {"plasma_frequency_eV": 4.95, "rms_fermi_velocity_1e5_m_per_s": 4.46, "resistivity_times_mean_free_path_1e-16_ohm_m2": 9.33}, "structure": {"cell": {"a": 6.049}, "sites": [["Zr", "4a", 0, 0, 0], ["Ni", "8c", 0.25, 0.25, 0.25], ["Zn", "4b", 0.5, 0.5, 0.5]], "relaxed_in": "r²SCAN", "starting_structure": "a calculated one from the Materials Project"}, "ground_state": {"method": "r²SCAN", "program": "dft", "energy_above_hull_meV_per_atom": 39, "magnetic_order": "none"}, "notes_on_the_results": {"notes": ["On their own k-mesh, these sums have 0.65 states per eV and atom at the Fermi level.", "The remaining notes are on the crystal's structure and ground state.", "The crystal lies 39 meV per atom above another structure of this formula, one built by analogy with a form of HfNi₂Zn, in space group P6_3/mmc."]}, "run_times": {"this_property": ["r²SCAN single point with band energies, 3 runs (4 atoms, 9×9×9 k-mesh): from 6 s (bands at 56 k-points) to 11 s (bands at 320 k-points) on 4 vCPUs (AMD EPYC), summing to 24 s.", "BoltzTraP2, band interpolation and Boltzmann transport, 2 runs (4 atoms, 4 bands): 6 s (56 irreducible k-points) and 6 s (120 irreducible k-points) on 4 vCPUs (Intel Xeon).", "Together these used 2.4 vCPU-minutes."]}}